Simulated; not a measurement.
{"material": "amorphous Hf₆₃Al₂₃Zr₁₄ oxide", "family": "amorphous high-κ oxides", "design": {"base": "Hf", "second": "Al", "second_percent": 23, "third": "Zr", "third_percent": 14, "fourth": null, "fourth_percent": 0, "nitrogen": 0}, "nominal_atomic_percent": {"Al": 7.97, "Hf": 21.84, "O": 65.34, "Zr": 4.85}, "method": "One cell of this glass, which learned potentials quenched from the melt and DFT then relaxed. One cell's values scatter about the glass's. Springs kept the hot anions from pairing. So fast a quench leaves more disorder than a real glass has, and the composition may really crystallise or unmix. VASP then calculated the cells in r²SCAN+rVV10 at one k-point, without spin. A cell counts as relaxed if no force is over 0.15 eV/Å. A learned potential proposes how the ions follow a strain or a field, and directions in which it slides are pinned. That can leave one cell's modulus a fifth too high. The moduli are Voigt's averages, an upper bound. Neighbours are counted within 1.32 times the cation's usual distance to its three nearest anions, and their means are over the cations. The mean bond length averages each kind of bond's median. The formation energy is from the elements' crystals and molecules, whose runs had their own cutoff and k-meshes, with no correction. The electrons' responses are plain r²SCAN's. The spectrum is of independent electrons on a finer mesh, with the empty bands raised by HSE06's shift. Tauc's line is fitted where α is 30,000 to 200,000 per cm, and no gap is given where it ends well below the cells' lowest transitions. The index is at 633 nm, from ε∞ in a finite field, with that spectrum's dispersion.", "check_against_measurements": {"summary": "Against measurements on dense films and bulk glasses of oxides and oxynitrides, this method's mean error, and its root-mean-square error in a change, were: density 1% low and 5% (45 cases); Young's modulus 18% low and 21% (29 cases); index 1% high and 3% (34 cases); dielectric constant κ 3% low and 37% (76 cases); Tauc gap 13% low and 23% (31 cases, and 1 with no value). Over amorphous materials of all sorts, they were 1% high and 2% for 50 bond lengths, and 1% high and 13% for 53 coordination numbers. No formation energy or thermal conductivity was compared.", "properties": {"density": {"bar": "met", "least_change_taken_as_resolved": "12%"}, "Young's modulus": {"bar": "missed, with an error in a change of 21% (23% among films), against a bar of 11% and 64% for predicting no change", "least_change_taken_as_resolved": "26%"}, "refractive index": {"bar": "missed, with an error in a change of 4.1% among films, against a bar of 3.5% and 19% for predicting no change", "least_change_taken_as_resolved": "7%"}, "dielectric constant κ": {"bar": "missed, with an error in a change of 37% (45% among films), against a bar of 15% and 90% for predicting no change", "least_change_taken_as_resolved": "57%"}, "Tauc gap": {"bar": "missed, with an error in a change of 23%, against a bar of 9% and 39% for predicting no change", "least_change_taken_as_resolved": "26%"}, "mean bond length": {"bar": "missed, with an error in a change of 2.7% among films, against a bar of 2% and 22% for predicting no change", "least_change_taken_as_resolved": "4%"}, "mean coordination number": {"bar": "missed, with an error in a change of 13% (15% among films), against a bar of 10% and 69% for predicting no change", "least_change_taken_as_resolved": "17%"}}}, "atoms_in_the_cell": {"Al": 8, "Hf": 22, "O": 66, "Zr": 5}, "density_g_per_cm3": 7.903, "youngs_modulus_gpa": 157.523, "mean_coordination": 6.143, "mean_bond_length_angstrom": 2.052, "formation_energy_ev_per_atom": -3.62, "bulk_modulus_gpa": 147.278, "shear_modulus_gpa": 59.589, "failures": [], "structure_from_the_learned_potential": {"cubic_cell_side_angstrom": 10.609, "positions_angstrom": {"Al": [[10.229, 8.034, 4.399], [10.0, 9.995, 2.509], [6.853, 5.038, 1.39], [2.935, 0.524, 0.695], [5.286, 10.214, 1.682], [9.03, 4.313, 0.037], [5.325, 9.518, 9.407], [2.524, 8.475, 5.137]], "Hf": [[2.938, 3.723, 1.121], [8.887, 2.144, 4.699], [8.88, 7.285, 1.499], [7.753, 7.518, 9.294], [5.73, 4.019, 3.932], [10.501, 5.081, 2.909], [2.839, 2.219, 8.683], [4.933, 7.181, 3.382], [3.67, 1.14, 4.165], [7.869, 5.096, 6.336], [0.806, 5.622, 10.042], [4.592, 6.337, 10.371], [7.142, 9.545, 4.288], [4.822, 4.263, 7.169], [5.522, 0.925, 6.727], [8.399, 2.636, 8.38], [2.607, 4.082, 4.507], [0.266, 7.528, 7.467], [8.214, 0.238, 10.584], [0.494, 4.292, 6.949], [6.017, 2.563, 0.36], [1.398, 0.746, 6.297]], "O": [[1.897, 9.531, 0.792], [4.829, 2.508, 8.185], [4.094, 5.383, 4.075], [9.999, 0.901, 5.92], [8.952, 2.346, 0.311], [4.857, 4.571, 0.742], [6.291, 5.805, 2.889], [5.882, 5.247, 5.778], [7.13, 6.791, 7.516], [8.642, 5.194, 1.696], [1.106, 2.405, 7.561], [9.168, 8.43, 8.046], [7.497, 0.878, 4.214], [10.168, 0.146, 0.875], [9.693, 6.017, 6.708], [2.935, 7.798, 3.574], [6.993, 1.575, 9.486], [0.723, 4.75, 4.925], [6.931, 9.66, 6.457], [2.162, 3.814, 9.823], [2.844, 4.197, 6.561], [6.14, 7.798, 4.909], [9.098, 8.731, 0.059], [9.266, 6.193, 10.053], [2.341, 10.202, 4.891], [6.558, 3.336, 2.162], [1.888, 4.69, 2.633], [3.905, 2.993, 3.067], [0.507, 8.78, 3.038], [0.123, 4.177, 0.875], [3.816, 0.318, 2.35], [5.112, 10.603, 4.972], [6.901, 6.761, 0.494], [8.475, 9.076, 2.596], [9.861, 3.994, 8.98], [5.371, 7.782, 9.129], [1.216, 5.807, 8.073], [10.028, 0.923, 3.269], [1.853, 1.923, 1.423], [3.691, 7.834, 6.243], [9.048, 9.046, 5.193], [0.73, 9.743, 7.526], [4.444, 10.077, 0.133], [7.233, 4.165, 10.384], [4.011, 2.095, 0.16], [0.31, 6.712, 1.393], [0.926, 7.84, 9.447], [7.077, 9.519, 9.532], [3.262, 1.081, 6.951], [7.638, 3.837, 4.684], [9.812, 3.273, 3.225], [4.892, 9.943, 7.814], [4.961, 2.621, 5.382], [7.035, 3.967, 7.726], [9.462, 6.688, 3.593], [4.414, 5.451, 8.621], [2.063, 0.618, 9.632], [0.937, 7.793, 5.56], [7.595, 1.393, 6.923], [1.967, 2.133, 4.748], [6.606, 0.701, 1.236], [9.295, 3.394, 6.5], [4.196, 7.505, 1.438], [2.578, 6.09, 0.311], [9.403, 0.513, 8.879], [5.862, 9.011, 2.757]], "Zr": [[5.529, 8.059, 6.847], [2.103, 7.807, 1.715], [10.483, 2.129, 1.64], [0.522, 9.79, 9.696], [8.844, 10.213, 6.993]]}}, "structure_relaxed_by_dft": {"cubic_cell_side_angstrom": 10.592, "positions_angstrom": {"Al": [[10.197, 8.017, 4.398], [9.981, 9.975, 2.506], [6.84, 5.011, 1.377], [2.925, 0.525, 0.686], [5.27, 10.196, 1.671], [9.023, 4.3, 0.034], [5.314, 9.497, 9.384], [2.509, 8.456, 5.123]], "Hf": [[2.93, 3.718, 1.125], [8.866, 2.139, 4.697], [8.851, 7.263, 1.506], [7.745, 7.504, 9.273], [5.728, 4.009, 3.918], [10.489, 5.074, 2.911], [2.842, 2.237, 8.669], [4.926, 7.166, 3.37], [3.656, 1.134, 4.158], [7.865, 5.102, 6.313], [0.808, 5.623, 10.028], [4.601, 6.33, 10.365], [7.121, 9.533, 4.282], [4.847, 4.25, 7.158], [5.505, 0.921, 6.723], [8.394, 2.634, 8.362], [2.607, 4.08, 4.51], [0.275, 7.518, 7.463], [8.196, 0.23, 10.569], [0.507, 4.284, 6.943], [6.0, 2.555, 0.327], [1.395, 0.747, 6.294]], "O": [[1.894, 9.525, 0.789], [4.845, 2.502, 8.199], [4.098, 5.37, 4.065], [9.982, 0.898, 5.917], [8.938, 2.346, 0.3], [4.854, 4.55, 0.73], [6.291, 5.794, 2.872], [5.879, 5.258, 5.759], [7.128, 6.784, 7.488], [8.632, 5.17, 1.686], [1.102, 2.395, 7.55], [9.164, 8.422, 8.05], [7.471, 0.882, 4.196], [10.15, 0.145, 0.879], [9.682, 6.018, 6.708], [2.929, 7.771, 3.572], [6.99, 1.564, 9.451], [0.724, 4.755, 4.926], [6.905, 9.65, 6.454], [2.153, 3.815, 9.806], [2.846, 4.176, 6.569], [6.121, 7.791, 4.898], [9.062, 8.716, 0.072], [9.25, 6.181, 10.035], [2.335, 10.184, 4.884], [6.542, 3.32, 2.142], [1.894, 4.688, 2.634], [3.899, 2.986, 3.067], [0.499, 8.754, 3.033], [0.132, 4.167, 0.876], [3.804, 0.314, 2.343], [5.101, 10.584, 4.961], [6.87, 6.725, 0.482], [8.461, 9.055, 2.602], [9.855, 3.994, 8.961], [5.372, 7.764, 9.109], [1.225, 5.802, 8.063], [9.997, 0.915, 3.271], [1.849, 1.915, 1.424], [3.658, 7.817, 6.246], [9.023, 9.029, 5.194], [0.741, 9.721, 7.513], [4.43, 10.063, 0.121], [7.231, 4.15, 10.351], [3.99, 2.088, 0.153], [0.3, 6.696, 1.398], [0.916, 7.826, 9.455], [7.064, 9.503, 9.505], [3.271, 1.09, 6.935], [7.629, 3.831, 4.675], [9.801, 3.268, 3.232], [4.867, 9.916, 7.796], [4.953, 2.63, 5.385], [7.027, 3.968, 7.699], [9.429, 6.67, 3.596], [4.426, 5.426, 8.619], [2.05, 0.636, 9.611], [0.926, 7.78, 5.547], [7.59, 1.405, 6.895], [1.96, 2.135, 4.749], [6.586, 0.702, 1.22], [9.288, 3.394, 6.487], [4.192, 7.514, 1.436], [2.585, 6.077, 0.324], [9.393, 0.508, 8.868], [5.856, 8.996, 2.741]], "Zr": [[5.503, 8.037, 6.834], [2.097, 7.796, 1.712], [10.459, 2.128, 1.643], [0.523, 9.783, 9.676], [8.819, 10.197, 6.984]]}}, "run_times": ["melt and quench on the learned potential PET-MAD-S 1.6 (with VASP's single points, to correct its pressure), 6 runs (101 atoms): 6,302 to 6,696 s each on 4 vCPUs (AMD EPYC).", "r²SCAN+rVV10 relaxation in VASP, 6 runs (101 atoms): 355 to 884 s each on 16 vCPUs (AMD EPYC, Intel Xeon).", "r²SCAN response to a field in VASP, 4 runs (101 atoms): 807 to 2,130 s each on 16 vCPUs (AMD EPYC, Intel Xeon).", "r²SCAN+rVV10 force constants in VASP, 4 runs (101 atoms): 501 to 893 s each on 16 vCPUs (AMD EPYC, Intel Xeon).", "r²SCAN+rVV10 elastic constants in VASP, 6 runs (101 atoms): 1,163 to 1,566 s each on 16 vCPUs (AMD EPYC).", "HSE06 levels in VASP, 4 runs (101 atoms): 251 to 369 s each on 16 vCPUs (AMD EPYC).", "r²SCAN optical spectrum in VASP, 4 runs (101 atoms): 706 to 952 s each on 16 vCPUs (AMD EPYC)."]}